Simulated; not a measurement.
{"formula": "SrMnO(BO3)", "space_group": "Pnma", "property": "infrared spectrum", "method": {"name": "r²SCAN+U (U = 1.7 eV on Mn), from the harmonic vibrations at Γ and the Born charges, with those charges from Berry phases, and with the electronic permittivity in HSE06", "program": "dft", "known_error": "In our tests of r²SCAN on 200 measured infrared and Raman lines of 41 crystals, half of the frequencies were within 1.6% and nine in ten within 7%, soft ones worst, but no intensity was compared with a measurement; none of those tests was on a magnet."}, "notes": ["In our tests HSE06's electronic permittivity was 5% below the measured one in MnO, and 7 to 25% below PBEsol+U's in four oxides.", "By symmetry, the optical modes are 11Ag + 7B1g + 11B2g + 7B3g, seen in Raman spectra alone; 13B1u + 9B2u + 13B3u, seen in infrared spectra alone; and 10Au, seen in neither.", "Only a few kinds of bond are examined in naming a mode's motion, so it may also stretch others.", "The lines are at their harmonic, transverse frequencies. Stability away from Γ wasn't calculated. Intensities are areas, averaged over directions and for a mole of the formula as it's written. A relative one has the largest as 100, and is null where symmetry forbids the line. Brackets give the direction of the field that is absorbed. Only the main shares of the kinetic energy are given.", "The remaining notes are on the crystal's structure and ground state.", "In our tests on oxides, the gap in r²SCAN with a U missed measured ones by 0.5 eV on average, and was about as often too wide as too narrow.", "r²SCAN+U can choose the wrong magnetic order, or give one to a crystal that really has none."], "caution": "Some of these results are doubtful; see the notes after them.", "values": {"infrared_active_lines": 35, "strongest_line_cm-1": 1223, "its_intensity_km_per_mol": 1509, "total_intensity_km_per_mol": 5903, "highest_polar_longitudinal_frequency_cm-1": 1333, "lines": [{"frequency_cm-1": 73, "symmetry": "Au", "relative_intensity": null, "raman_active": false, "kinetic_energy": "Sr 61%, Mn 27%"}, {"frequency_cm-1": 89, "symmetry": "Ag", "relative_intensity": null, "raman_active": true, "kinetic_energy": "Sr 64%, O 32%"}, {"frequency_cm-1": 103, "symmetry": "Au", "relative_intensity": null, "raman_active": false, "kinetic_energy": "Mn 63%, Sr 27%"}, {"frequency_cm-1": 106, "symmetry": "B3g", "relative_intensity": null, "raman_active": true, "kinetic_energy": "Sr 89%"}, {"frequency_cm-1": 113, "symmetry": "B1g", "relative_intensity": null, "raman_active": true, "kinetic_energy": "Sr 94%"}, {"frequency_cm-1": 113, "symmetry": "B3u (∥ a)", "relative_intensity": 0, "raman_active": false, "kinetic_energy": "Sr 63%, O 18%, Mn 17%"}, {"frequency_cm-1": 115, "symmetry": "B2u (∥ b)", "relative_intensity": 1, "raman_active": false, "kinetic_energy": "Mn 45%, Sr 44%"}, {"frequency_cm-1": 121, "symmetry": "B1u (∥ c)", "relative_intensity": 0, "raman_active": false, "kinetic_energy": "Mn 45%, Sr 36%, O 19%"}, {"frequency_cm-1": 133, "symmetry": "B2u (∥ b)", "relative_intensity": 9, "raman_active": false, "kinetic_energy": "Mn 61%, O 29%"}, {"frequency_cm-1": 154, "symmetry": "Ag", "relative_intensity": null, "raman_active": true, "kinetic_energy": "Sr 64%, O 29%"}, {"frequency_cm-1": 154, "symmetry": "Au", "relative_intensity": null, "raman_active": false, "kinetic_energy": "Mn 48%, O 40%"}, {"frequency_cm-1": 159, "symmetry": "B2g", "relative_intensity": null, "raman_active": true, "kinetic_energy": "Sr 82%, O 18%"}, {"frequency_cm-1": 162, "symmetry": "B2u (∥ b)", "relative_intensity": 1, "raman_active": false, "kinetic_energy": "O 76%, Mn 20%", "motion": "turns BO₃ groups"}, {"frequency_cm-1": 170, "symmetry": "B3u (∥ a)", "relative_intensity": 16, "raman_active": false, "kinetic_energy": "O 43%, Sr 41%"}, {"frequency_cm-1": 173, "symmetry": "B2g", "relative_intensity": null, "raman_active": true, "kinetic_energy": "Sr 88%"}, {"frequency_cm-1": 177, "symmetry": "Ag", "relative_intensity": null, "raman_active": true, "kinetic_energy": "Sr 57%, O 35%"}, {"frequency_cm-1": 179, "symmetry": "B1u (∥ c)", "relative_intensity": 5, "raman_active": false, "kinetic_energy": "Sr 54%, O 25%, Mn 17%"}, {"frequency_cm-1": 181, "symmetry": "B3g", "relative_intensity": null, "raman_active": true, "kinetic_energy": "O 80%", "motion": "shifts BO₃ groups"}, {"frequency_cm-1": 194, "symmetry": "B1g", "relative_intensity": null, "raman_active": true, "kinetic_energy": "O 92%", "motion": "turns BO₃ groups"}, {"frequency_cm-1": 199, "symmetry": "B3u (∥ a)", "relative_intensity": 0, "raman_active": false, "kinetic_energy": "Mn 51%, O 24%, Sr 24%"}, {"frequency_cm-1": 203, "symmetry": "B1u (∥ c)", "relative_intensity": 0, "raman_active": false, "kinetic_energy": "O 61%, Sr 25%", "motion": "turns BO₃ groups"}, {"frequency_cm-1": 204, "symmetry": "Au", "relative_intensity": null, "raman_active": false, "kinetic_energy": "O 53%, Mn 39%"}, {"frequency_cm-1": 206, "symmetry": "B2g", "relative_intensity": null, "raman_active": true, "kinetic_energy": "O 76%, Sr 21%", "motion": "turns BO₃ groups"}, {"frequency_cm-1": 218, "symmetry": "B1u (∥ c)", "relative_intensity": 1, "raman_active": false, "kinetic_energy": "O 42%, Sr 29%, Mn 20%"}, {"frequency_cm-1": 228, "symmetry": "B3u (∥ a)", "relative_intensity": 2, "raman_active": false, "kinetic_energy": "O 46%, Sr 27%, Mn 17%"}, {"frequency_cm-1": 232, "symmetry": "Ag", "relative_intensity": null, "raman_active": true, "kinetic_energy": "O 82%"}, {"frequency_cm-1": 242, "symmetry": "B2u (∥ b)", "relative_intensity": 2, "raman_active": false, "kinetic_energy": "Mn 63%, O 32%"}, {"frequency_cm-1": 253, "symmetry": "B2g", "relative_intensity": null, "raman_active": true, "kinetic_energy": "O 80%", "motion": "shifts BO₃ groups"}, {"frequency_cm-1": 257, "symmetry": "B1g", "relative_intensity": null, "raman_active": true, "kinetic_energy": "O 91%"}, {"frequency_cm-1": 266, "symmetry": "Au", "relative_intensity": null, "raman_active": false, "kinetic_energy": "O 57%, Mn 38%"}, {"frequency_cm-1": 276, "symmetry": "B1u (∥ c)", "relative_intensity": 7, "raman_active": false, "kinetic_energy": "O 55%, Mn 23%", "motion": "shifts BO₃ groups"}, {"frequency_cm-1": 278, "symmetry": "B3u (∥ a)", "relative_intensity": 0, "raman_active": false, "kinetic_energy": "O 69%, Mn 27%"}, {"frequency_cm-1": 278, "symmetry": "B3g", "relative_intensity": null, "raman_active": true, "kinetic_energy": "O 98%", "motion": "turns BO₃ groups"}, {"frequency_cm-1": 312, "symmetry": "Au", "relative_intensity": null, "raman_active": false, "kinetic_energy": "O 71%, Mn 28%"}, {"frequency_cm-1": 312, "symmetry": "B3g", "relative_intensity": null, "raman_active": true, "kinetic_energy": "O 94%", "motion": "turns BO₃ groups"}, {"frequency_cm-1": 320, "symmetry": "B2u (∥ b)", "relative_intensity": 12, "raman_active": false, "kinetic_energy": "O 60%, Mn 35%"}, {"frequency_cm-1": 340, "symmetry": "B3u (∥ a)", "relative_intensity": 3, "raman_active": false, "kinetic_energy": "Mn 60%, O 38%"}, {"frequency_cm-1": 341, "symmetry": "Ag", "relative_intensity": null, "raman_active": true, "kinetic_energy": "O 88%"}, {"frequency_cm-1": 345, "symmetry": "B1g", "relative_intensity": null, "raman_active": true, "kinetic_energy": "O 96%", "motion": "turns BO₃ groups"}, {"frequency_cm-1": 347, "symmetry": "B1u (∥ c)", "relative_intensity": 3, "raman_active": false, "kinetic_energy": "Mn 64%, O 31%"}, {"frequency_cm-1": 354, "symmetry": "Au", "relative_intensity": null, "raman_active": false, "kinetic_energy": "O 68%, Mn 28%", "motion": "turns BO₃ groups"}, {"frequency_cm-1": 361, "symmetry": "B2g", "relative_intensity": null, "raman_active": true, "kinetic_energy": "O 79%, B 21%", "motion": "shifts BO₃ groups"}, {"frequency_cm-1": 362, "symmetry": "B2u (∥ b)", "relative_intensity": 0, "raman_active": false, "kinetic_energy": "O 74%, Mn 21%", "motion": "turns BO₃ groups"}, {"frequency_cm-1": 376, "symmetry": "Ag", "relative_intensity": null, "raman_active": true, "kinetic_energy": "O 98%"}, {"frequency_cm-1": 397, "symmetry": "B3u (∥ a)", "relative_intensity": 0, "raman_active": false, "kinetic_energy": "O 76%"}, {"frequency_cm-1": 401, "symmetry": "B2g", "relative_intensity": null, "raman_active": true, "kinetic_energy": "O 93%"}, {"frequency_cm-1": 401, "symmetry": "B1u (∥ c)", "relative_intensity": 6, "raman_active": false, "kinetic_energy": "O 80%"}, {"frequency_cm-1": 438, "symmetry": "B3u (∥ a)", "relative_intensity": 10, "raman_active": false, "kinetic_energy": "O 52%, Mn 46%"}, {"frequency_cm-1": 444, "symmetry": "B1u (∥ c)", "relative_intensity": 21, "raman_active": false, "kinetic_energy": "O 58%, Mn 40%"}, {"frequency_cm-1": 529, "symmetry": "Ag", "relative_intensity": null, "raman_active": true, "kinetic_energy": "O 97%"}, {"frequency_cm-1": 547, "symmetry": "B2g", "relative_intensity": null, "raman_active": true, "kinetic_energy": "O 98%", "motion": "stretches Mn–O"}, {"frequency_cm-1": 569, "symmetry": "B3g", "relative_intensity": null, "raman_active": true, "kinetic_energy": "O 97%", "motion": "stretches Mn–O"}, {"frequency_cm-1": 578, "symmetry": "Au", "relative_intensity": null, "raman_active": false, "kinetic_energy": "O 77%, Mn 22%", "motion": "stretches Mn–O"}, {"frequency_cm-1": 586, "symmetry": "B2u (∥ b)", "relative_intensity": 56, "raman_active": false, "kinetic_energy": "O 77%, Mn 23%", "motion": "stretches Mn–O"}, {"frequency_cm-1": 596, "symmetry": "B3u (∥ a)", "relative_intensity": 5, "raman_active": false, "kinetic_energy": "O 89%", "motion": "bends BO₃ groups"}, {"frequency_cm-1": 611, "symmetry": "B1g", "relative_intensity": null, "raman_active": true, "kinetic_energy": "O 99%", "motion": "stretches Mn–O"}, {"frequency_cm-1": 617, "symmetry": "B2g", "relative_intensity": null, "raman_active": true, "kinetic_energy": "O 95%", "motion": "bends BO₃ groups"}, {"frequency_cm-1": 617, "symmetry": "B1u (∥ c)", "relative_intensity": 2, "raman_active": false, "kinetic_energy": "O 91%", "motion": "bends BO₃ groups"}, {"frequency_cm-1": 622, "symmetry": "B1g", "relative_intensity": null, "raman_active": true, "kinetic_energy": "O 91%", "motion": "bends BO₃ groups"}, {"frequency_cm-1": 626, "symmetry": "Ag", "relative_intensity": null, "raman_active": true, "kinetic_energy": "O 96%", "motion": "bends BO₃ groups"}, {"frequency_cm-1": 628, "symmetry": "B1u (∥ c)", "relative_intensity": 10, "raman_active": false, "kinetic_energy": "O 64%, Mn 36%", "motion": "stretches Mn–O"}, {"frequency_cm-1": 642, "symmetry": "Au", "relative_intensity": null, "raman_active": false, "kinetic_energy": "O 87%", "motion": "bends BO₃ groups"}, {"frequency_cm-1": 646, "symmetry": "B2u (∥ b)", "relative_intensity": 0, "raman_active": false, "kinetic_energy": "O 87%", "motion": "bends BO₃ groups"}, {"frequency_cm-1": 656, "symmetry": "B3g", "relative_intensity": null, "raman_active": true, "kinetic_energy": "O 93%", "motion": "stretches Mn–O"}, {"frequency_cm-1": 671, "symmetry": "B3u (∥ a)", "relative_intensity": 8, "raman_active": false, "kinetic_energy": "O 62%, Mn 26%", "motion": "stretches Mn–O"}, {"frequency_cm-1": 698, "symmetry": "Ag", "relative_intensity": null, "raman_active": true, "kinetic_energy": "B 81%, O 19%", "motion": "bends BO₃ groups"}, {"frequency_cm-1": 702, "symmetry": "B3u (∥ a)", "relative_intensity": 8, "raman_active": false, "kinetic_energy": "B 70%, O 26%", "motion": "bends BO₃ groups"}, {"frequency_cm-1": 762, "symmetry": "B1u (∥ c)", "relative_intensity": 0, "raman_active": false, "kinetic_energy": "B 78%, O 22%", "motion": "bends BO₃ groups"}, {"frequency_cm-1": 763, "symmetry": "B2g", "relative_intensity": null, "raman_active": true, "kinetic_energy": "B 78%, O 22%", "motion": "bends BO₃ groups"}, {"frequency_cm-1": 916, "symmetry": "B2g", "relative_intensity": null, "raman_active": true, "kinetic_energy": "O 100%", "motion": "stretches B–O symmetrically"}, {"frequency_cm-1": 926, "symmetry": "B1u (∥ c)", "relative_intensity": 2, "raman_active": false, "kinetic_energy": "O 99%", "motion": "stretches B–O symmetrically"}, {"frequency_cm-1": 929, "symmetry": "Ag", "relative_intensity": null, "raman_active": true, "kinetic_energy": "O 100%", "motion": "stretches B–O symmetrically"}, {"frequency_cm-1": 932, "symmetry": "B3u (∥ a)", "relative_intensity": 0, "raman_active": false, "kinetic_energy": "O 98%", "motion": "stretches B–O symmetrically"}, {"frequency_cm-1": 1177, "symmetry": "Au", "relative_intensity": null, "raman_active": false, "kinetic_energy": "B 74%, O 26%", "motion": "stretches B–O antisymmetrically"}, {"frequency_cm-1": 1197, "symmetry": "B2u (∥ b)", "relative_intensity": 88, "raman_active": false, "kinetic_energy": "B 75%, O 24%", "motion": "stretches B–O antisymmetrically"}, {"frequency_cm-1": 1198, "symmetry": "Ag", "relative_intensity": null, "raman_active": true, "kinetic_energy": "B 75%, O 25%", "motion": "stretches B–O antisymmetrically"}, {"frequency_cm-1": 1202, "symmetry": "B3g", "relative_intensity": null, "raman_active": true, "kinetic_energy": "B 73%, O 27%", "motion": "stretches B–O antisymmetrically"}, {"frequency_cm-1": 1217, "symmetry": "B1g", "relative_intensity": null, "raman_active": true, "kinetic_energy": "B 74%, O 26%", "motion": "stretches B–O antisymmetrically"}, {"frequency_cm-1": 1223, "symmetry": "B1u (∥ c)", "relative_intensity": 100, "raman_active": false, "kinetic_energy": "B 76%, O 23%", "motion": "stretches B–O antisymmetrically"}, {"frequency_cm-1": 1227, "symmetry": "B3u (∥ a)", "relative_intensity": 10, "raman_active": false, "kinetic_energy": "B 73%, O 27%", "motion": "stretches B–O antisymmetrically"}, {"frequency_cm-1": 1306, "symmetry": "B2g", "relative_intensity": null, "raman_active": true, "kinetic_energy": "B 72%, O 28%", "motion": "stretches B–O antisymmetrically"}]}, "structure": {"cell": {"a": 6.152, "b": 5.986, "c": 8.987}, "sites": [["Sr", "4c", 0.0143, 0.25, 0.3521], ["Mn", "4a", 0, 0, 0], ["B", "4c", 0.1936, 0.25, 0.7427], ["O", "4c", 0.1259, 0.25, 0.0889], ["O", "4c", 0.2323, 0.25, 0.5915], ["O", "8d", 0.1725, 0.0478, 0.8168]], "relaxed_in": "r²SCAN+U (U = 1.7 eV on Mn)", "starting_structure": "a calculated one from the Open Quantum Materials Database"}, "ground_state": {"method": "r²SCAN+U", "program": "dft", "energy_above_hull_meV_per_atom": 0, "magnetic_order": "ferromagnetic", "kind_of_order_is_decided_in_this_method": false}, "notes_on_the_results": {"notes": ["The second strongest line, at 1197 cm⁻¹, is 88% as strong as the strongest, so a small error could make them change places.", "The Born charges, as means over directions and each element's atoms, are 2.56 for Sr, 3.18 for Mn, 2.26 for B and −2.00 for O. A line's dipole needn't follow from the mean Born charges, since their principal values run from 2.27 to 4.23 for Mn, from 0.62 to 3.17 for B and from −3.15 to −1.09 for O.", "The remaining notes are on the crystal's structure and ground state.", "The magnetic order is undecided, since the lowest states are too close to rank with confidence.", "The gap depends on the order: in r²SCAN+U and on the same k-points, another state, with opposed spins and no net moment, has a gap that is 0.18 eV wider."]}, "run_times": {"this_property": ["r²SCAN+U finite-difference Γ-point phonons with their ground state (28 atoms, 75 k-points, spin-polarised): 7.2 min on 16 vCPUs (AMD EPYC).", "r²SCAN+U single point with Berry-phase polarisation, 26 runs (28 atoms, 100 k-points, spin-polarised): 14 to 71 s each on 16 vCPUs, summing to 16 min.", "HSE06 single point (28 atoms, 18 k-points, spin-polarised): 3.1 min on 16 vCPUs (AMD EPYC).", "HSE06 DFPT permittivity and Born charges with their ground state (28 atoms, 18 k-points, further k-points of its own for the field's response, spin-polarised): 4.1 min on 32 vCPUs (AMD EPYC).", "Together these used 9.3 vCPU-hours."]}}